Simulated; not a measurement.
{"formula": "SrZn(AsO4)(OH)", "space_group": "P2_12_12_1", "property": "relaxed structure and formation energy", "method": {"name": "r²SCAN", "program": "dft", "known_error": "On oxides and halides in our tests, it missed measured formation enthalpies by 0.07 eV per atom and volumes by 1% on average. Its competing phases and elements may have used any of our builds. Put on one zero, their energies agreed within 0.13 meV per atom in nine of ten, but about one magnetic run in fifty ended in another state."}, "notes": ["A learned potential took the relaxation's first steps, and DFT finished it. No distortion of lower symmetry was looked for, except any that an order of spins or orbitals brings, so the crystal may be unstable against one.", "The hull is built from a list of measured and predicted phases of these elements, in the same method. Most of those were relaxed by a learned potential and then loosely by DFT, which in a few left the potential's cell as it was.", "A label such as O1 counts that element's sites, in the structure's order.", "Our list of phases has no other structure of this formula, so none was compared.", "The gap in r²SCAN is typically 20 to 30% too narrow, by our tests."], "structure": {"cell": {"a": 6.035, "b": 7.656, "c": 9.276}, "sites": [["Sr", "4a", 0.0278, 0.1341, 0.1687], ["Zn", "4a", 0.2345, 0.268, 0.5094], ["H", "4a", 0.0144, 0.0031, 0.4917], ["As", "4a", 0.0136, 0.6217, 0.6841], ["O", "4a", 0.005, 0.1115, 0.4365], ["O", "4a", 0.0096, 0.9462, 0.9293], ["O", "4a", 0.0671, 0.7917, 0.5728], ["O", "4a", 0.2288, 0.1457, 0.725], ["O", "4a", 0.2392, 0.6078, 0.7931]], "relaxed_in": "r²SCAN", "before_relaxation": {"source": "a calculated one from the Materials Project", "space_group": "P2_12_12_1", "cell": {"a": 6.139, "b": 7.768, "c": 9.425}, "sites": [["Sr", "4a", 0.0284, 0.1341, 0.168], ["Zn", "4a", 0.2339, 0.2652, 0.5104], ["H", "4a", 0.0105, 0.0029, 0.4873], ["As", "4a", 0.0142, 0.6211, 0.6829], ["O", "4a", 0.0029, 0.1126, 0.434], ["O", "4a", 0.0096, 0.9455, 0.932], ["O", "4a", 0.0669, 0.7915, 0.5706], ["O", "4a", 0.2293, 0.1432, 0.7259], ["O", "4a", 0.2411, 0.608, 0.7915]]}}, "values": {"formation_energy_eV_per_atom": -1.976, "energy_above_hull_meV_per_atom": 0, "cohesive_energy_eV_per_atom": 4.5, "band_gap_eV": 3.52, "gap_is_direct": true, "least_direct_gap_eV": 3.52, "density_g_per_cm3": 4.79, "volume_Å3_per_atom": 11.9, "magnetic_order": "none", "dimensions_of_bonding": 3, "is_polar": false, "nearest_neighbours_Å": {"H–O": 0.98, "As–O": 1.69, "Zn–O": 1.94, "Sr–O": 2.49}, "neighbours": {"Sr": "8 O at 2.49 to 2.69 Å", "Zn": "6 O at 1.94 to 2.37 Å [ZnO₆ octahedron, uneven bonds, angles 82 to 102°]", "H": "1 O at 0.98 Å, facing 1 O at 1.81 Å (O–H···O 170°)", "As": "4 O (1 at 1.69, 2 at 1.70 and 1 at 1.71 Å) [AsO₄ tetrahedron, angles 104 to 114°]", "O1": "1 H at 0.98 Å, 2 Zn at 1.94 and 1.95 Å (Zn–O–Zn 102°) and 1 Sr at 2.49 Å", "O2": "1 As at 1.71 Å, 2 Zn at 2.09 and 2.37 Å and 1 Sr at 2.65 Å", "O3": "1 As at 1.69 Å and 2 Sr at 2.61 and 2.66 Å", "O4 and O5": "1 As at 1.70 Å, 1 Zn at 2.21 to 2.23 Å (As–O–Zn 121 to 125°) and 2 Sr at 2.57 to 2.69 Å"}, "shortest_distances_of_other_pairs_Å": {"Zn–Zn": 3.03, "Sr–Zn": 3.55}, "lowest_mixture_of_other_formulas": [{"formula": "Sr5(AsO4)3(OH)", "space_group": "P6_3", "share_of_atoms": 0.489, "formation_energy_eV_per_atom": -2.483, "structure_is_by_analogy": true}, {"formula": "Zn2(AsO4)(OH)", "space_group": "Pnnm", "share_of_atoms": 0.4, "formation_energy_eV_per_atom": -1.489, "structure_is_from": "the Materials Project"}, {"formula": "Zn(OH)2", "space_group": "P2_12_12_1", "share_of_atoms": 0.111, "formation_energy_eV_per_atom": -1.282, "structure_is_from": "the Materials Project"}], "energy_above_that_mixture_meV_per_atom": -24}, "notes_on_the_results": {"notes": ["Through its 8 O, Sr shares edges with 2 Sr, 4 Zn and 2 As, and corners with 2 Sr and 3 As. Through its 6 O, Zn shares edges with 4 Sr and 2 Zn, and corners with 4 As. Through its 4 O, As shares edges with 2 Sr, and corners with 3 Sr and 4 Zn.", "The formation energy is relative to fcc Sr (ferromagnetic in r²SCAN, unlike the real metal; the moments lower that metal by about 8 meV per Sr atom), hcp Zn, H₂ molecules, black As (not its usual form) and O₂ molecules.", "The relaxed crystal is itself among the listed phases, one from the Materials Project, and the Materials Project or the COD lists a sample in its space group.", "No moments survive from a start with parallel spins.", "The band gap is direct, at Γ."]}, "run_times": {"relaxation_and_ground_state": ["The learned potential PET-MAD, first guess at the structure, which DFT may not use (36 atoms): 15 s on 4 vCPUs (AMD EPYC).", "r²SCAN single point (36 atoms, 24 k-points, spin-polarised): 55 s on 4 vCPUs (AMD EPYC).", "r²SCAN single point (36 atoms, 90 k-points): 22 s on 16 vCPUs (AMD EPYC).", "r²SCAN relaxation (36 atoms, 24 k-points, 5 steps): 22 s on 16 vCPUs (AMD EPYC).", "r²SCAN single point with band energies (36 atoms, 24 k-points, bands at 57 k-points): 34 s on 16 vCPUs (AMD EPYC).", "r²SCAN single point with band energies (36 atoms, 24 k-points, bands at 4 k-points): 29 s on 4 vCPUs (AMD EPYC).", "Together these used 27 vCPU-minutes."]}}